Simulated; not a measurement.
{"formula": "Sn2GeTe3", "space_group": "P-3m1", "property": "lattice thermal conductivity", "of": {"temperature_K": 300}, "method": {"name": "the phonons' Boltzmann equation by relaxation times, with three-phonon and isotope scattering, and wave-like tunnelling between branches, on forces from r²SCAN+rVV10", "program": "The DFT code and phono3py 4.13, with our own scripts for the force constants", "known_error": "In our tests near 300 K, some in PBEsol, crystals that were too anharmonic for this method or had imaginary modes came out at 0.3 to 4 times the measured value."}, "notes": ["Sn and Ge are ordered here on sites with like surroundings, over which a real sample may mix them at random. The conductivity is the ordered model's. Scattering by disorder is left out, so the disordered alloy's may be several times lower, above all where it mixes unlike masses.", "An element's sites are numbered in the order in which the structure lists them.", "The values leave out spin–orbit coupling.", "The remaining notes are on the crystal's structure and ground state.", "The ground state's two gaps alone don't show whether spin–orbit coupling has inverted the bands."], "caution": "Some of these results are doubtful; see the notes after them.", "values": {"conductivity_W_per_m_K": null}, "structure": {"cell": {"a": 4.376, "c": 10.744}, "sites": [["Sn", "2d", "1/3", "2/3", 0.3258], ["Ge", "1a", 0, 0, 0], ["Te", "1b", 0, 0, 0.5], ["Te", "2d", "1/3", "2/3", 0.8475]], "relaxed_in": "r²SCAN+rVV10", "starting_structure": "a calculated one from the Materials Project"}, "ground_state": {"method": "r²SCAN+rVV10", "program": "dft", "energy_above_hull_meV_per_atom": 21, "magnetic_order": "none"}, "notes_on_the_results": {"notes": ["The conductivity isn't settled, since the fitted force constants give imaginary phonons, among them one of 53i cm⁻¹ at Γ, moving the atoms mostly perpendicular to c, with 41% of its kinetic energy on Te (27% on Te2 and 14% on Te1), 36% on Ge and 23% on Sn. That may be the fit's error or a real instability.", "With the imaginary modes simply left out, phono3py gives 0.94 W/(m K) at 300 K, as a mean over directions, with principal values from 0.82 to 1.0. That is by relaxation times and tunnelling, and without four-phonon scattering. It may be far off, and counts as no value. In our test in DFT, five real crystals with modes of up to 110i cm⁻¹ came out at 0.3 to 1.9 times their measured conductivities.", "Its harmonic spectrum, by frozen waves, isn't settled, since in the runs for the forces the crystal didn't keep the energy or the gap with which it relaxed. So its stability isn't known, and the same may have spoilt the numbers here.", "The remaining notes are on the crystal's structure and ground state.", "Learned potentials relaxed some other structures of this formula and put them higher, and DFT didn't calculate them, so one may still be lower.", "In r²SCAN+rVV10, a gap as narrow as this crystal's is often half the real one, or less."]}, "run_times": {"this_property": ["Drawing of randomly displaced supercells: 1 s on 4 vCPUs (Intel Xeon).", "r²SCAN+rVV10 single point, 128 runs: from 11 s (18 atoms, 54 k-points) to 44 s (30 atoms, 64 k-points) on 16 vCPUs (AMD EPYC), summing to 46 min.", "phono3py, harmonic phonons, after a fit of force constants to given forces (6 atoms, 2,023 q-points): 9 s on 16 vCPUs (AMD EPYC).", "phono3py, phonon Boltzmann transport by relaxation times with three-phonon scattering, after a fit of force constants to given forces (6 atoms, 2,023 q-points): 1.9 min on 16 vCPUs (AMD EPYC).", "Together these used 13 vCPU-hours."]}}